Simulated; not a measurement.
{"series": "Loss of NEtMe from Al(NEtMe)Z2 as a radical, in the gas", "what_changes": "the ligand Z, which stays", "about": "These values are gathered from the members' own records, and the series may have further members that aren't given here. A pair of members is compared in the methods that have both. The methods disagree on it if two put it in opposite orders, each by more than any stated margin, and it's otherwise too close to tell if one is within that margin. Signs are counted likewise. A percentage is null where the mean size is within the margin. Agreement between methods doesn't show that they're right.", "quantities": [{"quantity": "the reaction's enthalpy at 298 K, in kJ/mol", "methods_and_checks": ["Single points, in Gaussian bases, on PBE0-D3(BJ) structures, with shared vibrational and spin–orbit terms. CCSD(T) is in a triple-zeta basis, with MP2's correction to quadruple zeta. A member may never have been made. The check that follows covers only the members that are marked as within it. On 36 measured main-group bond enthalpies (nearly all to H, halogens or alkyls, and none of them to Ga or In), ωB97M-V is off by a mean of 10 kJ/mol (3.1%), and passes the marks that were set beforehand."], "members": [{"member": "AlH2(NEtMe) (Z = H)", "ωB97M-V": 401.5, "PBE0-D3(BJ)": 374.6, "r²SCAN-D4": 367.2, "ωB97M(2)": 403.0, "CCSD(T)": 400.8}, {"member": "AlMe2(NEtMe) (Z = Me)", "ωB97M-V": 402.1, "PBE0-D3(BJ)": 372.8, "r²SCAN-D4": 365.4, "ωB97M(2)": 402.3, "CCSD(T)": 401.3}, {"member": "AlCl2(NEtMe) (Z = Cl)", "ωB97M-V": 391.8, "PBE0-D3(BJ)": 365.5, "r²SCAN-D4": 356.3, "ωB97M(2)": 392.1, "CCSD(T)": 393.7}, {"member": "Al(NEtMe)3 (Z = NEtMe, ethylmethylamido)", "ωB97M-V": 393.4, "PBE0-D3(BJ)": 360.2, "r²SCAN-D4": 348.7, "ωB97M(2)": 385.2, "CCSD(T)": 385.4}], "agreement": {"margin": 4.0, "all methods": {"on_each_member's_sign": {"agree": 4, "disagree": 0}, "on_each_pair's_order": {"agree": 4, "disagree": 0, "too_close_to_tell": 2}}, "PBE0-D3(BJ) against ωB97M-V": {"on_each_member's_sign": {"agree": 4, "disagree": 0}, "on_each_pair's_order": {"agree": 4, "disagree": 0, "too_close_to_tell": 2}, "mean_difference": -28.9, "mean_absolute_difference_as_percent_of_the_mean_size": 7.3, "mean_absolute_difference_in_changes_between_members_as_percent_of_their_mean_size": 59.2}, "r²SCAN-D4 against ωB97M-V": {"on_each_member's_sign": {"agree": 4, "disagree": 0}, "on_each_pair's_order": {"agree": 4, "disagree": 0, "too_close_to_tell": 2}, "mean_difference": -37.8, "mean_absolute_difference_as_percent_of_the_mean_size": 9.5, "mean_absolute_difference_in_changes_between_members_as_percent_of_their_mean_size": 83.1}, "ωB97M(2) against ωB97M-V": {"on_each_member's_sign": {"agree": 4, "disagree": 0}, "on_each_pair's_order": {"agree": 4, "disagree": 0, "too_close_to_tell": 2}, "mean_difference": -1.55, "mean_absolute_difference_as_percent_of_the_mean_size": 0.6, "mean_absolute_difference_in_changes_between_members_as_percent_of_their_mean_size": 74.9}, "CCSD(T) against ωB97M-V": {"on_each_member's_sign": {"agree": 4, "disagree": 0}, "on_each_pair's_order": {"agree": 4, "disagree": 0, "too_close_to_tell": 2}, "mean_difference": -1.9, "mean_absolute_difference_as_percent_of_the_mean_size": 0.7, "mean_absolute_difference_in_changes_between_members_as_percent_of_their_mean_size": 76.4}}}, {"quantity": "the length of the bond that breaks, in Å", "methods_and_checks": ["Relaxed in PBE0-D3(BJ), in the DFT code. On 33 measured gas-phase bond lengths, PBE0-D3(BJ) is off by a mean of 0.009 Å (0.5%), and passes the marks that were set beforehand."], "members": [{"member": "AlH2(NEtMe) (Z = H)", "PBE0-D3(BJ)": 1.771}, {"member": "AlMe2(NEtMe) (Z = Me)", "PBE0-D3(BJ)": 1.781}, {"member": "AlCl2(NEtMe) (Z = Cl)", "PBE0-D3(BJ)": 1.752}, {"member": "Al(NEtMe)3 (Z = NEtMe, ethylmethylamido)", "PBE0-D3(BJ)": 1.78}]}]}